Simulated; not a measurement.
{"formula": "Mg2PdAu4", "space_group": "I4/mmm", "property": "band gap", "method": {"name": "HSE06, without phonons or spin–orbit coupling", "program": "dft", "known_error": "In our tests HSE06 closed several narrow gaps, of up to 0.3 eV, and an optical one of 0.75 eV. A zero can also be false where the real crystal has a lower symmetry."}, "values": {"band_gap_eV": 0.0, "band_gap_with_spin_orbit_eV": null}, "structure": {"cell": {"a": 5.56, "c": 8.254}, "sites": [["Mg", "4c", 0, 0.5, 0], ["Pd", "2a", 0, 0, 0], ["Au", "8f", 0.25, 0.25, 0.25]], "relaxed_in": "r²SCAN", "starting_structure": "a calculated one from the Alexandria database"}, "ground_state": {"method": "r²SCAN", "program": "dft", "energy_above_hull_meV_per_atom": 51, "band_gap_eV": 0.0, "band_gap_with_spin_orbit_eV": 0.0, "magnetic_order": "none"}, "notes_on_the_results": {"notes": ["HSE06 with spin–orbit coupling wasn't run, since so plain a metal would have no gap with it either."]}, "run_times": {"this_property": ["HSE06 single point with band energies (7 atoms, 5×5×5 k-mesh, bands at 11 k-points): 12 s on 16 vCPUs (AMD EPYC)."]}}